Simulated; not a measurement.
{"step": "CH3C(CH)CH3* → CH3C(C)CH3* + H*", "face": "Ir(111)", "about": "Part of a network of reactions for the thermal atomic layer deposition of Ir on itself. The slab was cut from the crystal at rev-vdW-DF2's lattice (a = 3.859 Å), and is 11.1 Å thick, with its lowest 67% of atoms held. In rev-vdW-DF2's tests of this slab with Cl, CO and an adatom, a finer k-mesh than the energies' moved an energy of adsorption by up to 0.02 eV (1.0%), a wider cell (where the site was the same) by 0.05 eV (2.3%), and more held layers by 0.06 eV (2.9%), where the percentages are of those energies' mean size.", "method": "Plane-wave PAW DFT in our DFT code. rev-vdW-DF2 made the structures and vibrations, from starts that learned potentials proposed, and r²SCAN+rVV10, optB88-vdW and RPBE are single points on those structures. optB88-vdW is close kin to rev-vdW-DF2, so their agreement shows little, and RPBE has no dispersion, so it binds large fragments too weakly. A star marks what is adsorbed. Each fragment is alone in its cell on a clean face, where a film that grows is crowded and rough. Energies are electronic, with no zero-point energy unless they say so. The slab is Ir96, with its lowest 64 atoms held, in a cell of 1.03 nm² by 27.5 Å, with a dipole correction. Its k-mesh is 2×2 shifted for structures and 3×3 shifted for energies, which are extrapolated from a Gaussian smearing of 0.2 eV. Each energy had a search for lower electronic states. rev-vdW-DF2's also tested for a magnet, and the other methods have spin only where it found one. Wavenumbers are with the slab held still, so by the reduced mass the stretch of a bond to one of its atoms is too low, by up to about half where that atom is much the lighter. Reactants and products are each at their lowest found, and apart, from runs that aren't among those timed here. Atoms count as bonded within 1.22 times the sum of their covalent radii plus 0.1 Å, and hollows of different stacking aren't told apart.", "search": "The learned potential PET-MAD began 18 scans and 40 guesses with the bonds half made, and refined the lowest, which it also tried at 24 other places. Another learned potential climbed from 32 copies of the lowest tops. DFT tried 3 of the lowest paths, and a lower one may exist. Moves between sites and conformers are taken to be faster than the step. One calculator jumped between all these structures, which is the likely cause of any warning on its trajectory's energy.", "known_errors": ["Against 15 barriers of small molecules on Ru, Rh, Ir and NiAl, derived from measurements (three are those of functionals that match molecular beams, one of them RPBE), the mean absolute error was 0.41 eV (46% of the mean size) in rev-vdW-DF2, 0.50 (55%) in r²SCAN+rVV10, 0.35 (39%) in optB88-vdW and 0.16 (18%) in RPBE. On average rev-vdW-DF2 put the 7 from the gas 0.56 eV (77%) too low, the 5 splittings on the surface 0.29 eV (31%) too low and the 3 recombinations 0.28 eV (22%) too high. In rev-vdW-DF2, 29 differences between them of over 0.2 eV (0.87 on average) were 58% off, and 86% had the right sign. So rev-vdW-DF2 missed our pass mark (0.2 eV and 25%, with differences under 50% off and 85% right in sign). RPBE met it. Trends between faces are barely tested. No measured case had a halogen, a precursor or a large ligand, or was on Mo or a silicide.", "A random 162 steps were searched again on PET-MAD alone, about three times as hard and from another seed. In rev-vdW-DF2 its top was over 0.1 eV lower (about 14% of a typical barrier) in 24, and that much higher in 11. Only 10 of the lower ones were converged saddles that lead to the products, and those were at most 0.5 eV lower.", "As a test of the program alone, VASP made r²SCAN+rVV10 single points on the same structures for 1099 steps of smaller fragments without spin. Its barriers differed from our DFT code's by a mean 0.004 eV (0.6% of their mean size), and by at most 0.03."], "outcome": "The top is a saddle that was converged on DFT's forces, with a negative curvature along its mode. DFT relaxations from its two sides gave the structures before and after it. Those could stop at 0.05 eV/Å, so either may be a shelf and no true minimum.", "top_above_the_reactants_eV": {"rev-vdW-DF2": 0.02, "r²SCAN+rVV10": -0.12, "optB88-vdW": 0.1, "RPBE": -0.01, "range": "0.22 eV, of values near zero (0.22 eV without RPBE)"}, "reaction_energy_eV": {"rev-vdW-DF2": -0.61, "r²SCAN+rVV10": -0.75, "optB88-vdW": -0.55, "RPBE": -0.65, "range": "0.20 eV, 31% of their mean size (0.20 eV without RPBE)", "signs": "agree"}, "rates": {"about": "By transition-state theory, at kT/h over the highest in free energy of the top and the two sides, with no tunnelling, diffusion or count of equivalent paths. Where two fragments meet, a constant is per site, and is to be multiplied by both coverages. The adsorbate's atoms vibrate harmonically on a rigid slab, with imaginary modes and those under 50 cm⁻¹ raised to that, which understates the entropy of what is loosely bound.", "°C": [200, 300, 400], "forward": {"rev-vdW-DF2_zero_point_change_to_the_top_eV": -0.1, "rev-vdW-DF2_prefactor_over_the_top_at_300_°C_per_s": "1.1e+13", "log10_rate_constant_per_s": {"rev-vdW-DF2": [13.0, 13.1, 13.1], "r²SCAN+rVV10": [13.0, 13.1, 13.1], "optB88-vdW": [13.0, 13.1, 13.1], "RPBE": [13.0, 13.1, 13.1], "range": [0.0, 0.0, 0.0], "range_without_RPBE": [0.0, 0.0, 0.0]}}, "backward": {"rev-vdW-DF2_zero_point_change_to_the_top_eV": -0.02, "rev-vdW-DF2_prefactor_over_the_top_at_300_°C_per_s": "3.7e+12", "log10_rate_constant_per_s": {"rev-vdW-DF2": [5.3, 6.6, 7.5], "r²SCAN+rVV10": [3.8, 5.3, 6.4], "optB88-vdW": [5.8, 7.0, 7.9], "RPBE": [4.8, 6.2, 7.2], "range": [2.0, 1.7, 1.5], "range_without_RPBE": [2.0, 1.7, 1.5]}}}, "in_rev-vdW-DF2": {"apart": {"CH3C(CH)CH3*": "C to 2 Ir; C to 1 Ir", "CH3C(C)CH3*": "C to 3 Ir; C to 1 Ir", "H*": "H to 1 Ir"}, "along_the_path": {"before": {"eV_against_the_top_on_the_structures_mesh": -0.03, "parting_C1–H2_Å": 1.21, "bonded": "C to 3 Ir; H to 1 Ir; C to 1 Ir"}, "top": {"eV_against_the_top_on_the_structures_mesh": 0.0, "parting_C1–H2_Å": 1.4, "bonded": "C to 3 Ir; H to 1 Ir; C to 1 Ir"}, "after": {"eV_against_the_top_on_the_structures_mesh": -0.49, "parting_C1–H2_Å": 2.42, "bonded": "C to 3 Ir; H to 1 Ir; C to 1 Ir"}}, "at_the_top": {"bonds_to_the_slab_Å": {"C1–Ir(s)": [2.0, 2.12, 2.13], "H2–Ir(s)": [1.7], "C3–Ir(s)": [2.25]}, "own_bonds_Å": {"C1–H2": 1.4, "C1–C3": 1.44, "C3–C4": 1.51, "C3–C8": 1.51}, "bader_charge_e": -0.21, "bader_charges_e": {"C1": -0.37, "C3": -0.02, "C4": 0.02, "C8": 0.03}, "work_function_eV": {"clean": 5.75, "with_it": 4.9}, "d_band_centre_of_the_bonded_atoms_when_clean_eV": -2.13, "largest_move_of_a_slab_atom_Å": 0.16, "wavenumbers_cm-1": "496i 105 139 162 214 243 258 309 387 429 561 588 665 835 919 959 1018 1035 1168 1294 1340 1358 1390 1405 1418 1432 1854 2884 2906 2941 2966 3004 3006", "structure_Å": "C1 0.00 0.00 1.40; H2 -0.08 -1.35 1.76; C3 0.96 0.58 2.30; C4 1.89 -0.31 3.11; H5 2.84 0.20 3.30; H6 2.11 -1.26 2.59; H7 1.42 -0.54 4.08; C8 0.65 1.88 3.00; H9 -0.04 2.51 2.42; H10 1.57 2.45 3.20; H11 0.17 1.66 3.97; Ir(s) 0.06 -1.69 0.11; Ir(s) -1.33 0.74 0.11; Ir(s) 1.51 0.77 0.13"}}, "notes": ["In r²SCAN+rVV10 the top lies below the reactants or the products, so the barrier is only the rise to the higher of those."], "run_times": ["a search for a fragment's poses with the learned potential PET-MAD (107 atoms): 593 s on 16 vCPUs (AMD EPYC).", "a search for a step's saddles with the learned potential PET-MAD (107 atoms): 1,081 s on 16 vCPUs (AMD EPYC).", "rev-vdW-DF2 search for a saddle and its ends in our DFT code, with the learned potential PET-MAD choosing the steps, 2 runs (107 atoms): 565 to 924 s each on 16 vCPUs (AMD EPYC).", "rev-vdW-DF2 relaxation of a slab in our DFT code (96 atoms): 58 s on 16 vCPUs (AMD EPYC).", "rev-vdW-DF2 single point on a slab in our DFT code, with a search for lower electronic states, 3 runs (96 to 107 atoms): 30 to 766 s each on 16 vCPUs (AMD EPYC).", "r²SCAN+rVV10 single point on a slab in our DFT code, with a search for lower electronic states, 2 runs (96 to 107 atoms): 206 to 316 s each on 16 vCPUs (AMD EPYC).", "optB88-vdW single point on a slab in our DFT code, with a search for lower electronic states, 2 runs (96 to 107 atoms): 52 to 109 s each on 16 vCPUs (AMD EPYC).", "RPBE single point on a slab in our DFT code, with a search for lower electronic states, 2 runs (96 to 107 atoms): 39 to 75 s each on 16 vCPUs (AMD EPYC).", "searches for saddles and their ends with a learned potential, and not DFT (107 atoms): 22 s on one shared H100.", "rev-vdW-DF2 force constants of an adsorbate by finite differences in our DFT code, 2 runs (107 atoms): 809 to 946 s each on 16 vCPUs (AMD EPYC)."]}